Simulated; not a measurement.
{"formula": "Sr4CaS5", "space_group": "I4/mmm", "property": "Seebeck coefficient against doping and temperature", "of": {"carriers": "electrons"}, "method": {"name": "Boltzmann equation at a constant relaxation time, on HSE06's bands with spin–orbit coupling, as our own script fitted them to its levels and r²SCAN's", "program": "The DFT code and BoltzTraP2 26.3.1", "known_error": "In our only tests with gaps over 1 eV in r²SCAN, on three oxides and TiCoSb, whose gaps reach 2.2 eV, it fell short of all 14 measured coefficients, typically by a third. Our checks add no k-points between the lines that a note describes, so a value can occasionally be off by several times what they show, above all where many bands cross near an edge, as in a supercell."}, "notes": ["Each mass is that of one parabolic band with as many electrons and the same conductivity or Seebeck coefficient.", "The values without an axis are for grains of all orientations side by side.", "While one sign of carrier conducts, the coefficient depends on how the relaxation time changes with energy, and not on its length. The second set of values has scattering in proportion to the density of states, which in doped crystals missed measurements by more, nearly always falling short, and sometimes had the wrong sign.", "The highest power factor is sought among the dopings of 10¹⁷ to 10²¹ per cm³ that give the coefficient the carriers' own sign, and leave the Fermi level within 0.5 eV of the gap.", "Doping only moves the Fermi level in the static crystal's bands, which is crude at 10²¹ per cm³. Phonon drag and polarons are left out, and whether the crystal can be so doped or so heated isn't calculated.", "The remaining notes are on the crystal's structure and ground state.", "The gap in r²SCAN+rVV10 is typically 20 to 30% too narrow, by our tests."], "structure": {"cell": {"a": 4.214, "c": 29.733}, "sites": [["Sr", "4e", 0, 0, 0.199], ["Sr", "4e", 0, 0, 0.4017], ["Ca", "2a", 0, 0, 0], ["S", "2b", 0, 0, 0.5], ["S", "4e", 0, 0, 0.0969], ["S", "4e", 0, 0, 0.3004]], "relaxed_in": "r²SCAN+rVV10", "starting_structure": "a calculated one from the Alexandria database"}, "values": {"net_doping_per_cm3": [1e+18, 1e+19, 1e+20, 1e+21], "seebeck_coefficient_microvolt_per_K": {"300 K": [-494, -298, -122, -29], "600 K": [-581, -383, -193, -57], "900 K": [-632, -434, -241, -82]}, "seebeck_coefficient_with_scattering_by_density_of_states_microvolt_per_K": {"300 K": [-439, -248, -92, -15], "600 K": [-536, -339, -156, -32], "900 K": [-587, -390, -199, -51]}, "seebeck_coefficient_by_axis_microvolt_per_K": {"a": {"300 K": [-492, -297, -124, -29], "600 K": [-582, -385, -195, -58], "900 K": [-634, -436, -242, -85]}, "c": {"300 K": [null, null, -116, null], "600 K": [-577, -379, -189, null], "900 K": [-629, -431, -238, null]}}, "conductivity_over_relaxation_time_1e18_per_ohm_m_s": {"300 K": [0.067, 0.67, 6.6, 59], "600 K": [0.065, 0.65, 6.3, 58], "900 K": [0.063, 0.62, 6.2, 56]}, "conductivity_over_relaxation_time_by_axis_1e18_per_ohm_m_s": {"a": {"300 K": [0.072, 0.71, 6.9, 63], "600 K": [0.069, 0.69, 6.8, 62], "900 K": [0.067, 0.67, 6.7, 61]}, "c": {"300 K": [null, null, 5.9, null], "600 K": [0.056, 0.56, 5.4, null], "900 K": [0.053, 0.53, 5.2, null]}}, "fermi_level_above_the_conduction_band_bottom_eV": {"300 K": [-0.08, -0.02, 0.07, 0.36], "600 K": [-0.22, -0.1, 0.05, 0.35], "900 K": [-0.38, -0.19, 0.0, 0.34]}, "conductivity_mass_in_electron_masses": {"300 K": [0.42, 0.42, 0.43, 0.48], "600 K": [0.44, 0.44, 0.44, 0.49], "900 K": [0.45, 0.45, 0.46, 0.5]}, "seebeck_mass_in_electron_masses": {"300 K": [1.0, 1.0, 0.99, 0.98], "600 K": [0.98, 0.98, 0.98, 0.96], "900 K": [0.98, 0.98, 0.98, 0.96]}, "highest_power_factor_over_relaxation_time_1e10_W_per_m_K2_s": {"300 K": 10, "600 K": 25, "900 K": 45}, "doping_at_that_power_factor_per_cm3": {"300 K": 7e+19, "600 K": 2e+20, "900 K": 4e+20}, "seebeck_coefficient_at_that_power_factor_microvolt_per_K": {"300 K": -143, "600 K": -138, "900 K": -140}, "gap_of_these_bands_eV": 3.38}, "ground_state": {"method": "r²SCAN+rVV10", "program": "dft", "energy_above_hull_meV_per_atom": 15, "magnetic_order": "none"}, "notes_on_the_results": {"notes": ["The bands are r²SCAN's, corrected by a fit to HSE06's own levels at 38 k-points. Near the edges the fit misses a point that is left out of it by about 2 meV, on average.", "The bands have a gap of 3.38 eV, against a gap of 2.83 eV in r²SCAN with spin–orbit coupling.", "The sums count the calculated bands' states within 1.2 eV of the band edges, with BoltzTraP2's limit on the Fermi function's argument (fd._FD_XMAX) set to 60. For the second set, our script finds the mean squared velocity at each energy in bins of 0.005 meV, on up to eight randomly shifted k-meshes.", "BoltzTraP2 interpolated the bands from 250 k-points that symmetry leaves distinct, and misses further points near the edges by about 2 meV. The crystal's lattice planes lie up to 14.9 Å apart, so each k-point near a band edge was put on a line of 12 across the zone, at right angles to those planes. As a check, the sums were repeated with lines of half as many, and with a Fourier series that is smoother from one line to the next, each time with other random shifts. That changes the given tables of Seebeck coefficients and conductivities by 4% or less, with a coefficient's size taken as at least 86 μV/K and at most 500. Any that it changes by over 5%, or doesn't give, is null, as is an axis's coefficient wherever its conductivity is. So is any mass or power factor that rests on one, or itself changes by over 10%, or whose best doping isn't settled."]}, "run_times": {"this_property": ["r²SCAN single point, 2 runs (10 atoms): 11 s (49 k-points) and 14 s (243 k-points) on 4 vCPUs (AMD EPYC).", "r²SCAN single point with band energies, 3 runs (10 atoms, 49 k-points): from 11 s (bands at 15 k-points) to 19 s (bands at 34 k-points) on 4 vCPUs (AMD EPYC), summing to 43 s.", "r²SCAN+SOC single point with band energies, 4 runs (10 atoms, 49 k-points): from 4 s (bands at 6 k-points) to 26 s (bands at 73 k-points) on 16 vCPUs, summing to 57 s.", "Gaussian-process model of a hybrid's correction to the bands, 3 runs: 1 to 2 s each on 4 vCPUs (Intel Xeon), summing to 4 s.", "HSE06+SOC single point with band energies, 2 runs (10 atoms, 25 k-points, light settings): 31 s (bands at 14 k-points) and 1.7 min (bands at 18 k-points) on 16 vCPUs.", "r²SCAN+SOC single point with band energies (10 atoms, 49 k-points, bands at 150 k-points): 71 s on 16 vCPUs (Intel Xeon).", "BoltzTraP2, band interpolation and Boltzmann transport, 3 runs (10 atoms, 16 bands): from 27 s to 30 s (both of those: 250 irreducible k-points) on 4 vCPUs (AMD EPYC), summing to 84 s.", "Together these used 80 vCPU-minutes."]}}